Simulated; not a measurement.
{"formula": "SrMg2MnSe4", "space_group": "Cmcm", "property": "band gap", "method": {"name": "HSE06, without phonons or spin–orbit coupling", "program": "dft", "known_error": "In our tests on eight chalcogenides of divalent manganese, HSE06 missed the measured gap by 0.3 eV on average, and was about 1 eV too narrow in the one oxide."}, "notes": ["Whether the gap is direct is judged in the zone of the magnetic cell, which is twice as large as the crystal's primitive cell and folds its bands.", "Excitations within a partly filled d shell can absorb light far below this gap.", "The remaining notes are on the crystal's structure and ground state.", "r²SCAN can choose the wrong magnetic order, or give one to a crystal that really has none."], "values": {"band_gap_eV": 2.78, "gap_type": "indirect", "least_direct_gap_eV": 2.88}, "structure": {"cell": {"a": 4.023, "b": 13.53, "c": 13.909}, "sites": [["Sr", "4c", 0, 0.1265, 0.25], ["Mg", "8f", 0, 0.3747, 0.0497], ["Mn", "4c", 0, 0.8504, 0.25], ["Se", "4a", 0, 0, 0], ["Se", "4c", 0, 0.4543, 0.25], ["Se", "8f", 0, 0.2621, 0.611]], "relaxed_in": "r²SCAN", "starting_structure": "a calculated one from the Alexandria database"}, "ground_state": {"method": "r²SCAN", "program": "dft", "energy_above_hull_meV_per_atom": 92, "band_gap_eV": 2.11, "magnetic_order": "antiferromagnetic"}, "run_times": {"this_property": ["HSE06 single point with band energies (32 atoms, 12 k-points, bands at 7 k-points, spin-polarised): 83 s on 32 vCPUs (AMD EPYC)."]}}